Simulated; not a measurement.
{"formula": "LiAl(SO4)2", "space_group": "C2/m", "property": "band gap", "method": {"name": "HSE06, without phonons or spin–orbit coupling, but for the values that name the coupling", "program": "dft"}, "notes": ["HSE06's band edges were sought on its k-mesh, at points where the ground state's bands lie at or near their edges, and where its own levels pointed to a narrower gap. So a place that symmetry doesn't fix is usually taken from those bands, and is only rough.", "Coordinates of k are in the reciprocal axes of the conventional cell."], "values": {"band_gap_eV": 7.92, "gap_type": "indirect", "valence_top_at": "zone-boundary point k = (1, 0, 0)", "conduction_bottom_at": "Γ", "least_direct_gap_eV": 8.19, "least_direct_gap_at": "near k = (0.03, 0, 0.08)", "band_gap_with_spin_orbit_eV": 7.92}, "structure": {"cell": {"a": 7.752, "b": 5.064, "c": 6.596, "beta": 93.52}, "sites": [["Li", "2a", 0, 0, 0], ["Al", "2c", 0, 0, 0.5], ["S", "4i", 0.3418, 0, 0.273], ["O", "4i", 0.2307, 0, 0.447], ["O", "4i", 0.2459, 0, 0.0799], ["O", "8j", 0.0442, 0.2615, 0.7079]], "relaxed_in": "r²SCAN", "starting_structure": "a calculated one, made by putting other elements into a structure from the Materials Project or the Crystallography Open Database and relaxing it with the learned potential PET-OMat"}, "ground_state": {"method": "r²SCAN", "program": "dft", "energy_above_hull_meV_per_atom": 18, "band_gap_eV": 6.7, "magnetic_order": "none"}, "notes_on_the_results": {"notes": ["Spin–orbit coupling doesn't change the gap in r²SCAN on this structure, and so is taken not to change HSE06's."], "on_the_method": {"known_error": "In our tests on 19 crystals other than halides to which it gave over 6 eV, HSE06 missed the measured gap, mostly an edge of absorption, by 0.65 eV on average, and was usually too narrow."}}, "run_times": {"this_property": ["HSE06 single point with band energies (12 atoms, 48 k-points, bands at 3 k-points): 23 s on 16 vCPUs (Intel Xeon).", "r²SCAN+SOC single point with band energies (12 atoms, 75 k-points, with a search for the band edges over many further k-points): 6 s on 16 vCPUs (Intel Xeon).", "Together these used 7.7 vCPU-minutes.", "Of these, the runs added for a study of the band edges with spin–orbit coupling (methods run: r²SCAN+SOC) used 96 vCPU-seconds.", "A calculation may also rest on runs that weren't added for it."]}}